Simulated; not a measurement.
{"material": "amorphous Sn₄₃In₃₁Ga₁₄Zn₁₂ oxide", "family": "amorphous oxide semiconductors", "design": {"base": "Sn", "second": "In", "second_percent": 31, "third": "Ga", "third_percent": 14, "fourth": "Zn", "fourth_percent": 12}, "nominal_atomic_percent": {"Ga": 5.27, "In": 11.68, "O": 62.34, "Sn": 16.2, "Zn": 4.52}, "method": "The learned potential PET-MAD-S 1.6 cooled 6 melts of about 99 atoms (starting temperature 3200 to 4000 K) at 70 to 87 K/ps, with its pressure corrected to DFT's, to 45% of their starting temperature, and then to 300 K in a few ps. r²SCAN+rVV10 then relaxed each glass's atoms and volume at 0 K. Springs kept the hot anions from pairing. So fast a quench leaves more disorder than a real glass has, and the composition may really crystallise or unmix. VASP then calculated the cells in r²SCAN+rVV10 at one k-point, without spin. A cell counts as relaxed if no force is over 0.15 eV/Å. A learned potential proposes how the ions follow a strain or a field, and directions in which it slides are pinned. That can leave one cell's modulus a fifth too high. The moduli are Voigt's averages, an upper bound. Neighbours are counted within 1.32 times the cation's usual distance to its three nearest anions, and their means are over the cations. The mean bond length averages each kind of bond's median. The formation energy is from the elements' crystals and molecules, whose runs had their own cutoff and k-meshes, with no correction. The electrons' responses are plain r²SCAN's. ε∞ is from our DFT code, by perturbation theory on a 3×3×3 mesh, with the cells as VASP had relaxed them. The ions' part of κ is VASP's, with Born charges from a finite field at one k-point. The spectrum is VASP's, of independent electrons on a 3×3×3 mesh, with the empty bands raised by HSE06's shift. Tauc's line is fitted where α is 30,000 to 200,000 per cm, and no gap is given where it ends well below the cells' lowest transitions. The index is at 633 nm, from our DFT code's ε∞, with that spectrum's dispersion.", "check_against_measurements": {"summary": "Against measurements on dense films and bulk glasses of oxides and oxynitrides, this method's mean error, and its root-mean-square error in a change, were: density 1% low and 5% (45 cases); Young's modulus 18% low and 21% (29 cases); index 1% high and 3% (34 cases); dielectric constant κ 3% low and 37% (76 cases); Tauc gap 13% low and 23% (31 cases, and 1 with no value). Over amorphous materials of all sorts, they were 1% high and 2% for 50 bond lengths, and 1% high and 13% for 53 coordination numbers. No formation energy or thermal conductivity was compared. Those cases had ε∞ from VASP's finite field at one k-point, so the index and κ with our DFT code's ε∞ haven't been compared with measurements.", "properties": {"density": {"bar": "met", "least_change_taken_as_resolved": "12%"}, "Young's modulus": {"bar": "missed, with an error in a change of 21% (23% among films), against a bar of 11% and 64% for predicting no change", "least_change_taken_as_resolved": "26%"}, "refractive index": {"bar": "missed, with an error in a change of 4.1% among films, against a bar of 3.5% and 19% for predicting no change", "least_change_taken_as_resolved": "7%"}, "dielectric constant κ": {"bar": "missed, with an error in a change of 37% (45% among films), against a bar of 15% and 90% for predicting no change", "least_change_taken_as_resolved": "57%"}, "mean bond length": {"bar": "missed, with an error in a change of 2.7% among films, against a bar of 2% and 22% for predicting no change", "least_change_taken_as_resolved": "4%"}, "mean coordination number": {"bar": "missed, with an error in a change of 13% (15% among films), against a bar of 10% and 69% for predicting no change", "least_change_taken_as_resolved": "17%"}}}, "density_g_per_cm3": {"mean": 6.462, "standard_error": 0.025, "cells": 6}, "youngs_modulus_gpa": {"mean": 121.751, "standard_error": 2.109, "cells": 5}, "refractive_index": {"mean": 2.126, "standard_error": 0.009, "cells": 4}, "static_dielectric_constant": {"mean": 15.013, "standard_error": 0.388, "cells": 4}, "mean_coordination": {"mean": 5.502, "standard_error": 0.053, "cells": 6}, "mean_bond_length_angstrom": {"mean": 2.07, "standard_error": 0.005, "cells": 6}, "formation_energy_ev_per_atom": {"mean": -1.79, "standard_error": 0.002, "cells": 6}, "reuss_lower_bound_on_youngs_modulus_gpa": 112.866, "neighbours": {"Ga": {"O": {"number": 4.71, "median_distance_angstrom": 1.902}}, "In": {"O": {"number": 5.652, "median_distance_angstrom": 2.157}}, "O": {"Ga": {"number": 0.396, "median_distance_angstrom": 1.902}, "In": {"number": 1.057, "median_distance_angstrom": 2.157}, "Sn": {"number": 1.537, "median_distance_angstrom": 2.067}, "Zn": {"number": 0.336, "median_distance_angstrom": 2.012}}, "Sn": {"O": {"number": 5.906, "median_distance_angstrom": 2.067}}, "Zn": {"O": {"number": 4.593, "median_distance_angstrom": 2.012}}}, "notes_on_the_results": {"remarks": ["Cell 4 gave no elastic constants. They came out unstable, which this method's noise can cause.", "HSE06's highest filled and lowest empty levels at Γ, which may be a defect's, lie 2.08, 2.43, 2.41, 2.48 eV apart in the cells. It puts the six levels on each side of the gap 1.15 eV further apart, on average, than r²SCAN does.", "No Tauc gap is given, since the fitted line ends below the cells' lowest transitions.", "The cells' own indices are 2.150, 2.110, 2.131, 2.114, and those cells' mean density is 6.495 g/cm³."]}, "run_times": ["r²SCAN response to a field in our DFT code, 4 runs (98 to 101 atoms): 27 to 33 s each on one H100."]}